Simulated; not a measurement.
{"formula": "Hf6Ni16Ge7", "space_group": "Fm-3m", "property": "Raman spectrum", "method": {"name": "harmonic modes at Γ, from force constants by perturbation theory in r²SCAN", "program": "The DFT code, with our own scripts for the modes and their symmetries", "known_error": "In our tests on 8 metals, half of 23 measured Raman lines were met within 2.1%, but three were 13 to 15% off."}, "notes": ["Only a few kinds of bond are examined in naming a mode's motion, so it may also stretch others.", "The lines' areas aren't calculated.", "The k-points can move a metal's low modes far: in our tests a denser mesh raised one by half in one metal, and made a large imaginary one real in another.", "The values leave out spin–orbit coupling."], "caution": "Some of these results are doubtful; see the notes after them.", "structure": {"cell": {"a": 11.504}, "sites": [["Hf", "24e", 0.2948, 0, 0], ["Ni", "32f", 0.1185, 0.1185, 0.1185], ["Ni", "32f", 0.3316, 0.3316, 0.3316], ["Ge", "4a", 0, 0, 0], ["Ge", "24d", 0, 0.25, 0.25]], "relaxed_in": "r²SCAN", "starting_structure": "a calculated one from the Materials Project"}, "values": {"lines_allowed_by_symmetry": 11, "strongest_line_cm-1": null, "strongest_line_percent_of_area": null, "strongest_line_efficiency_1e-9_per_cm_per_sr": null, "total_efficiency_1e-9_per_cm_per_sr": null, "lines": [{"frequency_cm-1": 82, "symmetry": "Eg", "kinetic_energy_and_motion": "Hf 93%"}, {"frequency_cm-1": 126, "symmetry": "T2g", "kinetic_energy_and_motion": "Hf 71%, Ni 29%"}, {"frequency_cm-1": 127, "symmetry": "A1g", "kinetic_energy_and_motion": "Hf 99%"}, {"frequency_cm-1": 161, "symmetry": "T2g", "kinetic_energy_and_motion": "Ni 73%, Hf 27%"}, {"frequency_cm-1": 178, "symmetry": "T2g", "kinetic_energy_and_motion": "Ni 99%"}, {"frequency_cm-1": 178, "symmetry": "Eg", "kinetic_energy_and_motion": "Ni 93%"}, {"frequency_cm-1": 190, "symmetry": "T2g", "kinetic_energy_and_motion": "Ni 100%"}, {"frequency_cm-1": 207, "symmetry": "A1g", "kinetic_energy_and_motion": "Ni 100%"}, {"frequency_cm-1": 250, "symmetry": "A1g", "kinetic_energy_and_motion": "Ni 99%"}, {"frequency_cm-1": 253, "symmetry": "T2g", "kinetic_energy_and_motion": "Ni 100%; stretches Ni–Ge"}, {"frequency_cm-1": 255, "symmetry": "Eg", "kinetic_energy_and_motion": "Ni 100%; stretches Ni–Ge"}], "optical_modes_by_where_symmetry_allows_them": {"Raman": "3A1g + 3Eg + 5T2g", "infrared": "9T1u", "neither Raman nor infrared": "3A2u + 3Eu + 3T1g + 5T2u"}}, "ground_state": {"method": "r²SCAN", "program": "dft", "energy_above_hull_meV_per_atom": 0, "magnetic_order": "none"}, "notes_on_the_results": {"notes": ["In r²SCAN the crystal has no gap, so any laser would be in resonance.", "A separate calculation of its harmonic spectrum, by frozen waves, found no imaginary mode at its own wavevectors."]}, "run_times": {"this_property": ["r²SCAN DFPT Γ-point phonons with their ground state (29 atoms, 6×6×6 k-mesh): 3.1 h on 32 vCPUs (Intel Xeon)."]}}